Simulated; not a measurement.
{"formula": "Sc2PdAg", "space_group": "P4/mmm", "property": "relaxed structure and formation energy", "method": {"name": "r²SCAN", "program": "dft", "known_error": "On alloys and other crystals with few anions or none in our tests, it missed measured formation enthalpies by 0.05 eV per atom and volumes by 1.5% on average. Its competing phases and elements may have used one too. Put on one zero, their energies agreed within 0.13 meV per atom in nine of ten, but about one magnetic run in fifty ended in another state."}, "notes": ["A learned potential took the relaxation's first steps, and DFT finished it. No distortion of lower symmetry was looked for, except any that an order of spins or orbitals brings, so the crystal may be unstable against one.", "The hull is built from a list of measured and predicted phases of these elements, in the same method. Most of those were relaxed by a learned potential and then loosely by DFT, which in a few left the potential's cell as it was.", "In our tests the cohesive energies of 22 transition metals missed by 0.4 eV per atom on average, and a compound carries its elements' errors in proportion.", "The states at the Fermi level are averaged over about 0.1 eV.", "The formation energy is relative to hcp Sc (ferromagnetic in r²SCAN, unlike the real metal; the moments lower it by about 40 meV per atom), fcc Pd (ferromagnetic in r²SCAN, unlike the real metal; the moments lower it by about 10 meV per atom) and fcc Ag."], "caution": "Some of these results are doubtful; see the notes after them.", "values": {"formation_energy_eV_per_atom": -0.585, "energy_above_hull_meV_per_atom": 3, "cohesive_energy_eV_per_atom": 4.34, "band_gap_eV": 0.0, "states_at_fermi_level_per_eV_per_atom": 0.71, "unenhanced_sommerfeld_coefficient_mJ_per_K2_per_mol_of_atoms": 1.67, "density_g_per_cm3": 6.69, "volume_Å3_per_atom": 18.88, "magnetic_order": "none", "dimensions_of_bonding": 3, "is_polar": false, "nearest_neighbours_Å": {"Sc–Pd": 2.86, "Sc–Ag": 2.95}, "neighbours": {"Sc": "4 Pd at 2.86 Å, 4 Ag at 2.95 Å and 6 Sc (1 at 3.22, 4 at 3.34 and 1 at 3.55 Å)", "Pd": "8 Sc at 2.86 Å, 4 Pd at 3.34 Å and 2 Ag at 3.39 Å", "Ag": "8 Sc at 2.95 Å, 4 Ag at 3.34 Å and 2 Pd at 3.39 Å"}, "lowest_mixture_of_other_formulas": [{"formula": "Sc3Pd2Ag", "space_group": "P4/mmm", "share_of_atoms": 0.75, "formation_energy_eV_per_atom": -0.695, "structure_is_by_analogy": true}, {"formula": "ScAg", "space_group": "Pm-3m", "share_of_atoms": 0.25, "formation_energy_eV_per_atom": -0.266, "structure_is_from": "the Materials Project"}], "energy_above_that_mixture_meV_per_atom": 3}, "structure": {"cell": {"a": 3.34, "c": 6.771}, "sites": [["Sc", "2g", 0, 0, 0.2378], ["Pd", "1c", 0.5, 0.5, 0], ["Ag", "1d", 0.5, 0.5, 0.5]], "relaxed_in": "r²SCAN", "before_relaxation": {"source": "a calculated one, made by putting other elements into a structure from the Materials Project or the Crystallography Open Database and relaxing it with the learned potential PET-OMat", "space_group": "P4/mmm", "cell": {"a": 3.319, "c": 7.03}, "sites": [["Sc", "2g", 0, 0, 0.2346], ["Pd", "1c", 0.5, 0.5, 0], ["Ag", "1d", 0.5, 0.5, 0.5]]}}, "notes_on_the_results": {"notes": ["Learned potentials relaxed some other structures of this formula and put them higher, and DFT didn't calculate them, so one may still be lower. The nearest is in space group Fm-3m, and is estimated to lie about 10 meV per atom higher.", "The relaxed crystal is itself among the listed phases, one from Alexandria.", "No lower state came from starting with parallel or opposed spins."]}, "run_times": {"relaxation_and_ground_state": ["The learned potential PET-MAD, first guess at the structure, which DFT may not use (4 atoms): 10 s on 4 vCPUs (Intel Xeon).", "r²SCAN single point, 17 runs: from 5 s (4 atoms, 128 k-points, spin-polarised) to 23 s (8 atoms, 216 k-points, spin-polarised, light settings) on 4 vCPUs (AMD EPYC), summing to 3.5 min.", "r²SCAN relaxation (4 atoms, 486 k-points, 5 steps): 27 s on 4 vCPUs (AMD EPYC).", "r²SCAN relaxation (4 atoms, 2,744 k-points, 5 steps): 16 s on 16 vCPUs (AMD EPYC).", "r²SCAN single point with band energies (4 atoms, 576 k-points, bands at 270 k-points): 14 s on 4 vCPUs (AMD EPYC).", "Together these used 21 vCPU-minutes."]}}